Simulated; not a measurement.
{"formula": "Sr2MgRhO6", "space_group": "I4/m", "property": "surface energy and band edges", "of": {"face": "(1 0 1)", "termination": "half a plane of Mg, with O at 1.02 Å beneath it as cut"}, "method": {"name": "r²SCAN on a slab, with HSE06 for the band edges that are marked so", "program": "dft", "known_error": "Magnets with a gap are untested, and on ten faces of other crystals ionisation energies were on average 0.8 eV too low in r²SCAN and 0.4 eV off in HSE06, and up to 1.7 and 1.1 too low."}, "notes": ["The slab was started in the crystal's magnetic order, and no other was tried at the face.", "The moments are sizes, for each element's outermost atoms, however deep those lie. Each is within a sphere whose radius is about 0.4 of its atom's shortest bond, so a change in that bond at the face changes the value by that alone.", "The cut leaves half of one plane on each side, and a face that ends in a whole plane can have very different values.", "The cut breaks 22.4 Sr–O (2.61 to 2.98 Å) and 11.2 Mg–O (2.03 to 2.04 Å) bonds per nm², for the two new faces together.", "The slab's atoms weren't shaken in DFT, so any distortion that orders the orbitals at the face may have been missed. In our tests with a U on six faces whose ions have a choice of orbitals, shaking lowered two surface energies, by 12 and 23%.", "The slab is bare and stoichiometric. A learned potential (PET-OMat) chose its cut and starting positions, from which r²SCAN relaxed it, with its middle held. A reconstruction may have been missed.", "The remaining notes are on the crystal's structure and ground state.", "r²SCAN can choose the wrong magnetic order, or give one to a crystal that really has none."], "caution": "Some of these results are doubtful; see the notes after them.", "structure": {"cell": {"a": 5.534, "c": 7.922}, "sites": [["Sr", "4d", 0, 0.5, 0.25], ["Mg", "2a", 0, 0, 0], ["Rh", "2b", 0, 0, 0.5], ["O", "4e", 0, 0, 0.2576], ["O", "8h", 0.2241, 0.2914, 0]], "relaxed_in": "r²SCAN", "starting_structure": "a calculated one from the Alexandria database", "slab": {"atoms": 200, "thickness_A": 22.7, "surface_cell": {"a": 11.07, "b": 11.13, "gamma": 119.8}}}, "values": {"surface_energy_J_per_m2": 1.31, "ionisation_energy_eV": 4.49, "electron_affinity_eV": 4.2, "ionisation_energy_hse06_eV": 5.02, "electron_affinity_hse06_eV": 4.01, "gap_at_face_eV": 0.29, "tensile_surface_stress_averaged_over_directions_N_per_m": -0.7, "outer_atoms_move_out_from_slab_middle_A": {"Mg": -0.44}, "moment_within_spheres_of_topmost_atoms_μB": {"Rh": 1.13}, "their_moment_within_spheres_in_the_crystal_μB": {"Rh": 1.21}}, "ground_state": {"method": "r²SCAN", "program": "dft", "energy_above_hull_meV_per_atom": 0, "magnetic_order": "antiferromagnetic"}, "notes_on_the_results": {"notes": ["The surface stress isn't converged with thickness: a thinner slab gives -1.0 N/m.", "The remaining notes are on the crystal's structure and ground state.", "The crystal's relaxation began in space group P2_1/c with 20 atoms in the primitive cell, and ended within 0.03 Å of the higher symmetry of space group I4/m.", "Without a U, the gap in r²SCAN of a compound with moments on an open d shell can be several times too narrow.", "The ground state leaves out spin–orbit coupling, which is strong on Rh, and can change or remove the moments, and with them the order and any gap."]}, "run_times": {"this_property": ["The learned potential PET-OMat, first guess at the structure, which DFT may not use (40 atoms): 9 s on 4 vCPUs (AMD EPYC).", "The learned potential PET-OMat, screening and relaxations of candidate slabs, 5 runs: from 12 s (at most 96 atoms) to 8.2 min (at most 200 atoms, 5 faces) on 16 vCPUs, summing to 16 min.", "r²SCAN single point, 18 runs (spin-polarised): from 33 s (40 atoms, 80 k-points) to 31 min (120 atoms, 49 k-points, cell with vacuum) on 16 vCPUs, summing to 2.5 h.", "r²SCAN single point, 2 runs (120 atoms, 49 k-points, spin-polarised, cell with vacuum): 11 to 13 min each on 32 vCPUs (Intel Xeon).", "r²SCAN relaxation in a fixed cell, 8 runs (spin-polarised, cell with vacuum): from 2.9 min (80 atoms, 9 k-points, 6 steps) to 16 min (120 atoms, 25 k-points, 4 steps) on 16 vCPUs (Intel Xeon), summing to 63 min.", "HSE06 single point with band energies (20 atoms, 32 k-points, bands at 3 k-points, spin-polarised): 41 s on 16 vCPUs (AMD EPYC).", "r²SCAN single point with band energies, 4 runs (spin-polarised): from 10 s (20 atoms, 32 k-points, bands at 1 k-point) to 64 min (120 atoms, 49 k-points, bands at 20 k-points, cell with vacuum) on 16 vCPUs (Intel Xeon), summing to 97 min.", "HSE06 single point, 3 runs (spin-polarised, cell with vacuum): from 7.2 min (80 atoms, 9 k-points) to 51 min (120 atoms, 4 k-points) on 16 vCPUs, summing to 77 min.", "Together these used 120 vCPU-hours.", "These runs were for 4 cuts of its faces together."]}}